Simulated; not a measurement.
{"property": "binding of a point defect to a dislocation", "host": "SiC", "host_structure": "zinc-blende", "dislocation": "30° Shockley partial", "burgers_vector": "1/6⟨112⟩, 1.78 Å long", "line": "⟨110⟩", "glide_plane": "{111}", "core": "Si core", "form": "glide set, with its core atoms paired along the line", "defect": "Sn in place of Si", "series": ["Substitutes for Si, and its vacancy, at the 30° Shockley partial (Si core) in 3C-SiC, by defect", "Sn in place of Si at the dislocations of 3C-SiC, by dislocation"], "definition": "The defect's energy in the perfect crystal less that at its best place found at the core, each over the same cell without it, so that a positive value means attraction. The defect is defined by the atoms added and removed, and may take any shape. The main value has the Fermi level at the middle of each method's own gap, and on each side the charge that HSE06 makes stable there, among those found. The cores' own bands keep their filling.", "cell": "A periodic cell of 576 atoms, 12.3 Å long along the line, has two straight dislocations of opposite sign, joined by a ribbon of intrinsic stacking fault. Each lies 15 Å from the nearest other, and the cell was strained to cancel its mean stress, except along the line. The two cores are chemically unlike. One dislocation takes the defect.", "method": "Plane-wave PAW DFT in our DFT code, at 0 K, with no vibrations or spin–orbit coupling. Every run has a cutoff of 330 eV (the middle of its fade, and below the program's default for many elements) and Gaussian smearing of 0.01 eV. r²SCAN relaxed the structures, at its own lattice. The values in HSE06 and a dielectric-dependent r²SCAN hybrid (15.3% exact exchange, which is 1/ε∞ in r²SCAN) are single points on those. Each supercell's energy follows our DFT code's search for lower electronic states, magnetic ones included. The reference is a perfect supercell of 576 atoms with the same length along the line. Forces are under 0.02 eV/Å, at the k-point (¼, ¼, ¼). Charged cells have Kumagai and Oba's correction, with r²SCAN's static permittivity (a mean of 9.8), and the two cells are aligned by the potential at the atoms farthest from the cores. A charge counts only where our own test finds its carriers bound to the defect, and not spread through the cell or along a core. A carrier that only a hybrid's own relaxation would trap is missed.", "search": "At the core the learned potential PET-MAD made 62 relaxations, from unlike sites and from random leaps. At each charge of the main search another learned potential relaxed 41 starts. DFT relaxed 21 structures: the lowest of those and some sites picked for their strain or bonding, and at other charges its own lowest and some with a bond opened. The perfect crystal was searched likewise, with 3 in DFT.", "known_errors": "This kind of calculation missed its small check against measurements. In Si, r²SCAN binds neutral O 44% and neutral B 90% more strongly than measured, and neutral Au 53% more weakly, though measurements average over sites. A weaker check of sites, mostly against images of nitride alloys, passed with 9 of 10: in eight cases in GaN, AlN and diamond (four from one experiment) r²SCAN puts the solute on the observed side of the core, as its size alone would, and in GaN it picks the dislocation that gathers more Al, but not the one that gathers more Mg. Binding energies in other hosts, and the charge levels, are unchecked. In 15 repeats, a cell with 1.8 times the atoms changed r²SCAN's binding by 0.025 eV (3%) on average, and by up to 0.08 eV (20%) for a charged dopant in GaAs. In 5, a longer line changed it by 0.016 eV (1%) on average. In 29 random cases, two searches from different seeds, one twice as wide and neither with exchanges of atoms, gave main values within 0.05 eV in 25. For a vacancy and an interstitial in SiC they differed by 0.6 and 0.7 eV (19 and 66%). In 6 cases the energy at some charge differed by over 0.1 eV, so the other charges and the levels are less sure. On 67 bindings in 14 semiconductors, r²SCAN in VASP differed by 0.024 eV (2%) on average, and at most by 0.18 eV (43%), for Cu in InP. That leaves out five in which VASP ended in another spin state, and those in which it gave no value. In 58 tests of r²SCAN, PBEsol and RPBE on small cells, these settings gave forces within 0.5% of those at 600 eV with the default cores.", "charge": {"at_the_core": 0, "in_the_perfect_crystal": 0}, "binding_energy_eV": {"r²SCAN": 0.67, "HSE06": 0.66, "dielectric-dependent r²SCAN hybrid": 0.69}, "agreement": "All find attraction. They span 0.03 eV, or 4% of their mean size.", "by_charge": {"+2": {"r²SCAN at the core": "4 C at 2.11–2.13 Å, 0.0 μB, but not stable while the clean core is neutral, so the core itself may hold these carriers", "r²SCAN in the perfect crystal": "leaves holes in a band"}, "+1": {"r²SCAN at the core": "4 C at 2.11–2.13 Å, 1.0 μB, but not stable while the clean core is neutral, so the core itself may hold these carriers", "r²SCAN in the perfect crystal": "not calculated"}, "0": {"r²SCAN at the core": "4 C at 2.11–2.13 Å, 0.0 μB", "r²SCAN in the perfect crystal": "4 C at 2.09 Å, 0.0 μB", "binding_eV": {"r²SCAN": 0.67, "HSE06": 0.66}}, "−2": {"r²SCAN at the core": "leaves electrons in a band", "r²SCAN in the perfect crystal": "leaves electrons in a band"}}, "charge_levels": {"about": "Transitions between the charges that count, in eV above the perfect crystal's valence edge, so with no shallow, hydrogen-like ones. HSE06 has only the charges that r²SCAN makes stable, or nearly so, in or near its gap, at the core or in the crystal. The core's are given only within the window in which the clean core stays neutral, as judged by the clean array's bands and by opening a bond to trap two carriers.", "r²SCAN": {"crystal's_gap": 1.72, "in_the_perfect_crystal": "none found", "window": [0.49, 1.72], "at_the_core": "none found", "binding_eV_with_the_Fermi_level_at_the_window's_ends": [0.67, 0.67]}, "HSE06": {"crystal's_gap": 2.23, "in_the_perfect_crystal": "none found", "window": [0.77, 2.23], "at_the_core": "none found", "binding_eV_with_the_Fermi_level_at_the_window's_ends": [0.66, 0.66]}}, "by_place": {"about": "r²SCAN's binding at each unlike place that it relaxed, with the charge 0 there and in the perfect crystal.", "columns": ["x from the core's middle (Å)", "y", "the clean site's volume (% over the crystal's)", "nearest atoms", "binding (eV)"], "rows": [[1.4, -2.1, 5.8, "4 C at 2.11–2.13 Å", 0.67], [1.5, -2.1, 5.2, "4 C at 2.11–2.14 Å", 0.6], [-1.3, -2.1, 4.2, "4 C at 2.08–2.15 Å", 0.47], [-7.9, 7.9, 0.1, "4 C at 2.09 Å", 0.01, "between the dislocations"], [0.1, 0.6, 11.9, "3 C + 1 Si at 2.05–2.53 Å", -0.19], [-0.8, 3.0, -4.6, "4 C at 2.06–2.09 Å", -0.52]]}, "structures_in_r²SCAN": {"about": "Of the main states. Atoms are given in Å from the guest, with z along the line, and at the core y normal to {111}. The crystal's nearest neighbours are 1.89 Å apart. A Löwdin charge depends on its basis, and suits only a comparison of the two places.", "clean_core": {"period_ang": 6.16, "in_6.16_ang_of_line": {"rings_of_3_4_5_or_7_atoms": {"5": 3}, "atoms_without_their_four_usual_neighbours": {"Si bonded to 3 C and 1 Si": 2}}, "shortest_and_longest_bonds_ang": {"Si–C": [1.84, 2.0], "Si–Si": [2.37, 2.37]}, "least_and_greatest_bond_angle_deg": [91, 124]}, "at_the_core": {"ang_from_the_core's_middle": 2.6, "side": "away from the extra half-plane (stretched)", "clean_site's_Voronoi_volume_percent_over_the_crystal's": 5.8, "clean_site's_neighbours": {"C": 4}, "electron's_potential_energy_at_the_clean_site_over_the_far_atoms'_eV": -0.3, "nearest_atoms": "4 C at 2.11–2.13 Å", "ang_off_its_site": 0.04, "host_atoms_that_moved_over_0.3_bonds": 0, "Lowdin_charge_e": 1.1, "moment_added_to_the_cell_muB": 0.0, "atoms": ["Sn 0.00 0.00 0.00", "C 1.04 -0.73 -1.68", "C 0.22 2.08 0.34", "C 1.06 -0.72 1.69", "C -1.99 -0.66 -0.37", "Si -2.83 0.01 1.13", "Si 1.16 2.55 -1.21", "Si 0.94 -2.58 1.49", "Si 0.09 -0.02 -3.12", "Si 0.09 -0.01 3.12", "Si -1.84 -2.55 -0.28", "Si 2.80 -0.05 -1.49", "Si 0.93 -2.59 -1.65", "Si -1.39 2.75 0.97", "Si 2.81 -0.05 1.65", "C -1.77 -0.57 2.74", "C 0.31 1.85 -2.75", "Si 1.21 2.54 1.88"]}, "in_the_perfect_crystal": {"nearest_atoms": "4 C at 2.09 Å", "ang_off_its_site": 0.0, "host_atoms_that_moved_over_0.3_bonds": 0, "Lowdin_charge_e": 1.09, "moment_added_to_the_cell_muB": 0.0, "relaxation_volume_from_the_cell's_pressure_ang3": 9.6, "atoms": ["Sn 0.00 0.00 0.00", "C 0.99 -0.70 -1.70", "C 0.99 -0.70 1.70", "C 0.00 2.09 0.00", "C -1.97 -0.70 0.00", "Si 0.01 -0.01 3.12", "Si 0.01 -0.01 -3.12", "Si -2.72 -0.01 -1.56", "Si -2.72 -0.01 1.56", "Si -0.90 2.56 -1.56", "Si -0.90 2.56 1.56", "Si 1.80 2.56 0.00", "Si -1.82 -2.55 0.00", "Si 2.71 -0.01 -1.57", "Si 2.71 -0.01 1.57", "Si 0.91 -2.55 1.57", "Si 0.91 -2.55 -1.57"]}}, "run_times": ["r²SCAN relaxation of the host alone in the dipole's cell, with a search for lower electronic states, in our DFT code (576 atoms): 290 s on 16 vCPUs (AMD EPYC).", "a search of a defect's sites and shapes, with the learned potential PET-MAD, 2 runs (576 atoms): 243 to 245 s each on 16 vCPUs (AMD EPYC, Intel Xeon).", "r²SCAN relaxation of the defect in the dipole's cell, with a search for lower electronic states, in our DFT code, 20 runs (576 atoms): 19 to 49 s each on one H100.", "relaxations with a learned potential, and not DFT, 7 runs (576 atoms): 4 to 11 s each on one shared H100.", "r²SCAN relaxation of the defect in the dipole's cell, with a search for lower electronic states, in our DFT code (576 atoms): 640 s on 16 vCPUs (AMD EPYC 9755).", "r²SCAN relaxation of the host after the guest has left, in the dipole's cell, with a search for lower electronic states, in our DFT code, 2 runs (576 atoms): 18 to 19 s each on one H100.", "HSE06 single point of the defect in the dipole's cell, with a search for lower electronic states, in our DFT code, 3 runs (576 atoms): 30 s each on one H100.", "HSE06 single point of the host alone in the dipole's cell, with a search for lower electronic states, in our DFT code (576 atoms): 27 s on one H200.", "r²SCAN relaxation of carriers that the clean core traps, in the dipole's cell, with a search for lower electronic states, in our DFT code, 2 runs (576 atoms): 298 to 303 s each on 16 vCPUs (AMD EPYC).", "HSE06 single point of carriers that the clean core traps, in the dipole's cell, with a search for lower electronic states, in our DFT code (576 atoms): 28 s on one H200.", "dielectric-dependent r²SCAN hybrid single point of the defect in the dipole's cell, with a search for lower electronic states, in our DFT code (576 atoms): 40 s on one H100.", "dielectric-dependent r²SCAN hybrid single point of the host alone in the dipole's cell, with a search for lower electronic states, in our DFT code (576 atoms): 38 s on one H200.", "r²SCAN relaxation of the host alone in the perfect supercell, with a search for lower electronic states, in our DFT code (576 atoms): 245 s on 16 vCPUs (AMD EPYC).", "r²SCAN relaxation of the defect in the perfect supercell, with a search for lower electronic states, in our DFT code, 3 runs (576 atoms): 21 to 26 s each on one H100.", "HSE06 single point of the defect in the perfect supercell, with a search for lower electronic states, in our DFT code (576 atoms): 30 s on one H100.", "HSE06 single point of the host alone in the perfect supercell, with a search for lower electronic states, in our DFT code (576 atoms): 29 s on one H200.", "dielectric-dependent r²SCAN hybrid single point of the defect in the perfect supercell, with a search for lower electronic states, in our DFT code (576 atoms): 39 s on one H100.", "dielectric-dependent r²SCAN hybrid single point of the host alone in the perfect supercell, with a search for lower electronic states, in our DFT code (576 atoms): 36 s on one H200."]}